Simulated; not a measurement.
{"formula": "YMg2Sn3", "space_group": "Cmmm", "property": "orbital make-up of the electronic states", "method": {"name": "r²SCAN, with Löwdin's projections of the states", "program": "our DFT code", "known_error": "In our tests on 61 crystals, our DFT code and VASP agreed within 0.05 eV on a centre and 1 point on a share nine times in ten, but another choice of orbitals often changes a share by 10 to 60% of itself, and typically moves a centre by 0.1 eV, or by 0.3 for an early metal's d and 0.7 for a metal's p."}, "notes": ["Our DFT code projects the states on free atoms' orbitals, made orthogonal by Löwdin's method, and our own script averages over energy, so counts and shares are approximate.", "A shell's centre is the mean energy of the middle 80% of its filled states, over all its element's atoms, and its marks are the means around their 10% and 90% points. Its count includes its share of the bonds, so a formally empty shell has one too.", "Energies are from the Fermi level, and states are counted down to −17 eV. A shell may have gaps between its marks, so its centre is a mean and needn't be a level. Weight in a distant band can pull a mark far out, and the centre too.", "Densities of states are of both spins, and are converged to about 5%, except beside narrow peaks and in dips. Those at the Fermi level are averaged over about 0.1 eV, so beside a steep edge they take in its tail.", "The rest of the states lies in shells that aren't named, such as most elements' outer s, or in no orbital, as between the atoms. Most metals' empty p shells aren't projected on, so their neighbours' counts and shares take in part of that weight.", "The d shell of Y is wide enough to take in part of the neighbours' states, so its weight in the filled states and at the Fermi level can be too high.", "These states are calculated without spin–orbit coupling, which would split Sn 5p."], "values": {"filled_shells": {"Y 4d": {"electrons_per_atom": 2.5, "centre_eV": -2.41, "lower_mark_eV": -6.9, "upper_mark_eV": -0.4}, "Sn 5s": {"electrons_per_atom": 1.6, "centre_eV": -7.4, "lower_mark_eV": -9.6, "upper_mark_eV": -2.7}, "Sn 5p": {"electrons_per_atom": 3.1, "centre_eV": -2.91, "lower_mark_eV": -6.4, "upper_mark_eV": -0.8}}, "states_at_the_fermi_level_per_eV_per_atom": 0.39, "mean_states_per_eV_per_atom_in_ranges_from_the_fermi_level": {"−1.5 to 0 eV": 0.4, "−0.3 to 0 eV": 0.37, "0 to 0.3 eV": 0.46, "0 to 1.5 eV": 0.47}, "shares_at_the_fermi_level_percent": {"Sn 5p": 49, "Y 4d": 25, "Sn 5s": 10, "the rest": 17}, "states_at_the_fermi_level_per_eV_per_atom_of_its_element": {"Y 4d": 0.58, "Sn 5s": 0.076, "Sn 5p": 0.39}}, "structure": {"cell": {"a": 4.687, "b": 14.37, "c": 4.317}, "sites": [["Y", "2a", 0, 0, 0], ["Mg", "4i", 0, 0.3286, 0], ["Sn", "2c", 0.5, 0, 0.5], ["Sn", "4j", 0, 0.1705, 0.5]], "relaxed_in": "r²SCAN", "starting_structure": "a calculated one from the Alexandria database"}, "ground_state": {"method": "r²SCAN", "program": "our DFT code", "energy_above_hull_meV_per_atom": 84, "magnetic_order": "none"}, "notes_on_the_results": {"notes": ["Within 1.5 eV of the Fermi level the density of states, per eV and atom and averaged over about 0.1 eV, is highest (0.68) at +1.45 eV. Within 1.5 eV of the Fermi level it is lowest (0.36) at +0.50 eV."]}, "run_times": {"this_property": ["Our DFT code, r²SCAN single point with density of states (6 atoms, 8×8×8 k-mesh, 15×15×15 k-mesh for the density of states): 18 s on 16 vCPUs (AMD EPYC)."]}}